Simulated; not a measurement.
{"formula": "Zr6RhSe2", "space_group": "P-62m", "property": "orbital make-up of the electronic states", "method": {"name": "r²SCAN, with Löwdin's projections of the states", "program": "our DFT code", "known_error": "In our tests on 61 crystals, our DFT code and VASP agreed within 0.05 eV on a centre and 1 point on a share nine times in ten, but another choice of orbitals often changes a share by 10 to 60% of itself, and typically moves a centre by 0.1 eV, or by 0.3 for an early metal's d and 0.7 for a metal's p."}, "notes": ["Our DFT code projects the states on free atoms' orbitals, made orthogonal by Löwdin's method, and our own script averages over energy, so counts and shares are approximate.", "A shell's centre is the mean energy of the middle 80% of its filled states, over all its element's atoms, and its marks are the means around their 10% and 90% points. Its count includes its share of the bonds, so a formally empty shell has one too.", "Energies are from the Fermi level, and states are counted down to −12 eV, or −17 for Zr 4d and Se 4p. A shell may have gaps between its marks, so its centre is a mean and needn't be a level. Weight in a distant band can pull a mark far out, and the centre too.", "Densities of states are of both spins, and are converged to about 5%, except beside narrow peaks and in dips. Those at the Fermi level are averaged over about 0.1 eV, so beside a steep edge they take in its tail.", "The rest of the states lies in shells that aren't named, such as most elements' outer s, or in no orbital, as between the atoms. Most metals' empty p shells aren't projected on, so their neighbours' counts and shares take in part of that weight.", "These states are calculated without spin–orbit coupling, which would split Se 4p."], "caution": "The crystal's structure or ground state is in some doubt; see the notes after the results.", "structure": {"cell": {"a": 7.562, "c": 3.625}, "sites": [["Zr", "3f", 0.4161, 0, 0], ["Zr", "3g", 0.746, 0, 0.5], ["Rh", "1a", 0, 0, 0], ["Se", "2d", "1/3", "2/3", 0.5]], "relaxed_in": "r²SCAN", "starting_structure": "a calculated one from the Alexandria database"}, "values": {"filled_shells": {"Zr 4d": {"electrons_per_atom": 3.1, "centre_eV": -1.95, "lower_mark_eV": -5.4, "upper_mark_eV": -0.3}, "Rh 4d": {"electrons_per_atom": 8.2, "centre_eV": -3.45, "lower_mark_eV": -4.0, "upper_mark_eV": -1.9}, "Se 4p": {"electrons_per_atom": 4.4, "centre_eV": -5.59, "lower_mark_eV": -6.6, "upper_mark_eV": -3.6}}, "states_at_the_fermi_level_per_eV_per_atom": 0.55, "mean_states_per_eV_per_atom_in_ranges_from_the_fermi_level": {"−1.5 to 0 eV": 0.9, "−0.3 to 0 eV": 0.71, "0 to 0.3 eV": 0.46, "0 to 1.5 eV": 0.7}, "shares_at_the_fermi_level_percent": {"Zr 4d": 81, "Rh 4d": 6, "Se 4p": 2, "the rest": 11}, "states_at_the_fermi_level_per_eV_per_atom_of_its_element": {"Zr 4d": 0.67, "Rh 4d": 0.3, "Se 4p": 0.047}}, "ground_state": {"method": "r²SCAN", "program": "our DFT code", "energy_above_hull_meV_per_atom": 43, "magnetic_order": "none"}, "notes_on_the_results": {"notes": ["Within 1.5 eV of the Fermi level the density of states, per eV and atom and averaged over about 0.1 eV, is highest (1.39) at −1.20 eV. It stays above half of that from −1.78 to −0.73 eV, which reaches beyond those 1.5 eV. Within 1.5 eV of the Fermi level it is lowest (0.44) at +0.20 eV.", "The remaining notes are on the crystal's structure and ground state.", "The crystal lies 43 meV per atom above another structure of this formula, one built by analogy with a form of Zr₆FeSe₂, in space group Pnnm."]}, "run_times": {"this_property": ["Our DFT code, r²SCAN single point with density of states (9 atoms, 360 k-points, 1,800-point k-mesh for the density of states): 21 s on 16 vCPUs (AMD EPYC)."]}}